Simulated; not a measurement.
{"formula": "V5GeB2", "space_group": "I4/mcm", "property": "optical response and colour of a metal", "method": {"name": "r²SCAN", "program": "dft", "known_error": "In our tests on 21 metals, its reflectance near 633 nm missed the measured one by 4 percentage points in the median, but by 19 to 28 in copper, TiN and AuAl₂, and in an earlier test by 38 in VN."}, "notes": ["The spectrum is that of independent particles, without local fields or spin–orbit coupling. The free electrons' damping isn't calculated, but taken as 0.1 eV. The transitions between bands are smeared by 0.1 eV, and their lifetimes, which would smooth peaks and dips, are left out.", "A reflectance is a flat surface's at normal incidence, and the colour is that of its mirror reflection in daylight. They and ε are means over polarisations. The film is free-standing and has that mean ε, and the sunlight is AM1.5G. The sphere is far smaller than the wavelength, and a value for a range is a mean over photon energy.", "The lowest plasmon is taken as the first energy at which ε₁ rises through zero with an ε₂ under 2, or under 5 if that zero is sharp. The strongest peak of energy loss can lie far higher. Over 8 eV ε₁ often grazes zero, so the plasmon can be many eV wide, and another zero could have counted. Its energy hasn't been tested against measurement."], "structure": {"cell": {"a": 5.788, "c": 10.811}, "sites": [["V", "4c", 0, 0, 0], ["V", "16l", 0.1684, 0.6684, 0.1347], ["Ge", "4a", 0, 0, 0.25], ["B", "8h", 0.3839, 0.8839, 0]], "relaxed_in": "r²SCAN", "starting_structure": "a calculated one, made by putting other elements into a structure from the Materials Project or the Crystallography Open Database and relaxing it with the learned potential PET-OMat"}, "values": {"unscreened_plasma_energy_of_free_electrons_eV": 2.93, "least_unscreened_plasma_energy_over_polarisations_eV": 2.85, "polarisation_of_plasmon_and_onset": "none, as they are those of the mean ε", "lowest_plasmon_eV": 21.61, "interband_onset_eV": null, "reflectance_percent": {"450 nm": 49, "550 nm": 49, "633 nm": 54, "650 nm": 56}, "permittivity_at_633_nm": {"ε1": 0.79, "ε2": 22}, "interband_ε2": {"0.5 eV": 53, "0.75 eV": 56, "1 eV": 39, "1.25 eV": 35, "1.5 eV": 30, "2 eV": 21, "3 eV": 17, "5 eV": 12}, "colour_CIELAB": {"L*": 76, "a*": 2, "b*": 1, "C*": 2}, "sunlight_absorbed_by_an_opaque_piece_percent": 44, "daylight_through_a_10_nm_film_percent": 23, "width_of_hyperbolic_range_eV": 0.0, "absorption_of_a_small_sphere_in_water_um2_per_um3": {"400 to 700 nm": 12, "700 to 1350 nm": 4.3}, "mean_interband_ε2_from_800_to_2500_nm": 42}, "ground_state": {"method": "r²SCAN", "program": "dft", "energy_above_hull_meV_per_atom": 0, "magnetic_order": "none"}, "notes_on_the_results": {"notes": ["The free electrons' plasma energy is 2.93 eV (2.9 across c and 3.1 along c). The mean ε₁ first rises through zero at 0.39 eV, but with an ε₂ of 67 that is too damped to count as a plasmon. The lowest zero that is sharp, or has little loss, is the plasmon at 21.61 eV.", "The mean ε₂ of the transitions between bands is already over 1 at 0.3 eV, the lowest energy that is looked at, so no onset is given. A clear window, in which it stays under 1 just above the plasmon, is looked for only where the plasmon lies under 5 eV.", "The absorption of a small sphere of it in water has no strong, clear peak between 0.5 and 5 eV, but rises to 46 μm² per μm³ by 5 eV. The sphere's plasmon needs ε₁ near −3.5 and a small ε₂.", "From 6.86 eV to 7.05 eV, ε₁ is negative for one polarisation and positive for another, and that is the widest of several such stretches. But to count as hyperbolic it has to be larger in size than ε₂ in both, and no such range is 0.05 eV wide. Within that stretch it comes nearest at 6.96 eV, where ε is −1.0 + 6.2i across c and 0.47 + 7.1i along c."]}, "run_times": {"this_property": ["r²SCAN single point with independent-particle optics (16 atoms, 392 k-points, 196-point k-mesh for the optics, 196 bands, k·p interpolation between the k-points): 1.9 min on 4 vCPUs (AMD EPYC)."]}}